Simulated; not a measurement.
{"formula": "AcB3O6", "space_group": "Ibam", "property": "relaxed structure and formation energy", "method": {"name": "r²SCAN", "program": "dft", "known_error": "On oxides and halides in our tests, it missed measured formation enthalpies by 0.07 eV per atom and volumes by 1% on average."}, "notes": ["A learned potential took the relaxation's first steps, and DFT finished it. No distortion of lower symmetry was looked for, except any that an order of spins or orbitals brings, so the crystal may be unstable against one.", "The values with spin–orbit coupling rest on a further run, with no atom moved. All the others leave it out.", "The hull is built from a list of measured and predicted phases of these elements, in the same method. Most of those were relaxed by a learned potential and then loosely by DFT, which in a few left the potential's cell as it was.", "A label such as B1 counts that element's sites, in the structure's order.", "The formation energy is relative to fcc Ac, α-rhombohedral B and O₂ molecules.", "Actinium has no stable isotope, so this crystal is radioactive.", "The gap in r²SCAN is typically 20 to 30% too narrow, by our tests."], "values": {"formation_energy_eV_per_atom": -2.97, "energy_above_hull_meV_per_atom": 30, "cohesive_energy_eV_per_atom": 6.88, "band_gap_eV": 5.51, "gap_is_direct": false, "least_direct_gap_eV": 5.57, "density_g_per_cm3": 5.14, "volume_Å3_per_atom": 11.49, "magnetic_order": "none", "formation_energy_with_spin_orbit_eV_per_atom": -2.968, "band_gap_with_spin_orbit_eV": 5.51, "least_direct_gap_with_spin_orbit_eV": 5.55, "dimensions_of_bonding": 3, "is_polar": false, "nearest_neighbours_Å": {"B–O": 1.34, "Ac–O": 2.54}, "neighbours": {"Ac": "8 O (4 at 2.54 and 4 at 2.67 Å)", "B1": "4 O at 1.47 Å", "B2": "3 O (1 at 1.34 and 2 at 1.40 Å)", "O1": "1 B at 1.34 Å and 2 Ac at 2.54 Å", "O2": "2 B at 1.40 and 1.47 Å (130° apart) and 1 Ac at 2.67 Å"}, "lowest_mixture_of_other_formulas": [{"formula": "AcB5O9", "space_group": "P2_1/c", "share_of_atoms": 0.75, "formation_energy_eV_per_atom": -2.876, "structure_is_by_analogy": true}, {"formula": "AcBO3", "space_group": "Pnma", "share_of_atoms": 0.25, "formation_energy_eV_per_atom": -3.366, "structure_is_by_analogy": true}], "energy_above_that_mixture_meV_per_atom": 29}, "structure": {"cell": {"a": 6.632, "b": 8.509, "c": 8.146}, "sites": [["Ac", "4a", 0, 0, 0.25], ["B", "4b", 0.5, 0, 0.25], ["B", "8j", 0.0995, 0.3261, 0], ["O", "8j", 0.0411, 0.1758, 0], ["O", "16k", 0.1369, 0.4056, 0.1473]], "relaxed_in": "r²SCAN", "before_relaxation": {"source": "a calculated one from the Alexandria database", "space_group": "Ibam", "cell": {"a": 6.68, "b": 8.581, "c": 8.177}, "sites": [["Ac", "4a", 0, 0, 0.25], ["B", "4b", 0.5, 0, 0.25], ["B", "8j", 0.1005, 0.3257, 0], ["O", "8j", 0.044, 0.1752, 0], ["O", "16k", 0.1374, 0.4056, 0.1476]]}}, "notes_on_the_results": {"notes": ["Through its 8 O, Ac shares edges with 2 Ac and 2 B, and corners with 8 B. Through its 4 O, B1 shares edges with 2 Ac, and corners with 4 B (B–O–B 130°). Through its 3 O, B2 shares corners with 4 Ac and 2 B (B–O–B 130°).", "The crystal lies 30 meV per atom above another structure of this formula, one built by analogy in space group P2_1/c. That structure has a formation energy of −3.000 eV per atom and 9.5 Å³ per atom, and is listed with 40 atoms in its primitive cell. On its own mesh of k-points, that structure's gap is 6.6 eV in r²SCAN.", "No moments survive from a start with parallel spins.", "The band gap is indirect, from a point near k = (0, 0.52, 0) to Γ. The least direct gap lies at Γ. Here k is in the reciprocal axes of the conventional cell."]}, "run_times": {"relaxation_and_ground_state": ["The learned potential PET-MAD, first guess at the structure, which DFT may not use (20 atoms): 20 s on 4 vCPUs (Intel Xeon).", "r²SCAN single point, 3 runs (20 atoms): from 5 s (3×3×3 k-mesh) to 21 s (192 k-points) on 4 vCPUs (AMD EPYC), summing to 47 s.", "r²SCAN relaxation (20 atoms, 45 k-points, 8 steps): 83 s on 4 vCPUs (AMD EPYC).", "r²SCAN single point with band energies (20 atoms, 45 k-points, bands at 51 k-points): 5 s on 16 vCPUs (AMD EPYC).", "r²SCAN single point with band energies (20 atoms, 45 k-points, bands at 11 k-points): 9 s on 4 vCPUs (AMD EPYC).", "r²SCAN+SOC single point with band energies (20 atoms, 3×3×3 k-mesh, bands at 11 k-points): 63 s on 16 vCPUs (Intel Xeon).", "Together these used 29 vCPU-minutes."]}}